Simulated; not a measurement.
{"formula": "PdSO4", "space_group": "C2/c", "property": "point defect", "of": {"defect": "F on O's site", "site": ["O", "8f", 0.0135, 0.2173, 0.0932]}, "method": {"name": "HSE06 supercell at one k-point, with the atoms held where r²SCAN left them after a search in PBEsol, and corrected for its size", "program": "VASP 6.6.1, with our DFT code for the band gap and the permittivities, and pydefect 0.10.1 for the correction", "known_error": "Twenty donors' levels were 0.13 eV from measured ones on average, but the eight deeper than 0.1 eV were 0.3 off and the worst 1.2."}, "notes": ["Only the nearest neighbours are listed, so longer bonds may be left out.", "In such a compound of Pd, HSE06's gap may be too wide as well as too narrow, and the levels' depths err with it.", "The remaining notes are on the crystal's structure and ground state.", "In our tests on compounds of Rh, Ir, Pd, Pt or Au with oxygen or a halogen, the gap in r²SCAN was typically 30 to 50% narrower than HSE06's, which may itself be too wide."], "caution": "Some of these results are doubtful; see the notes after them.", "structure": {"cell": {"a": 7.471, "b": 6.02, "c": 7.691, "beta": 99.67}, "sites": [["Pd", "4c", 0.25, 0.25, 0], ["S", "4e", 0, 0.0779, 0.25], ["O", "8f", 0.0135, 0.2173, 0.0932], ["O", "8f", 0.1682, 0.0577, 0.7856]], "relaxed_in": "r²SCAN", "starting_structure": "a calculated one from the Materials Project"}, "values": {"host_band_gap_eV": 3.15, "stable_charges": null, "transition_levels": [{"charges": "+1/-1", "above_valence_band_eV": null, "below_conduction_band_eV": null}]}, "ground_state": {"method": "r²SCAN", "program": "our DFT code", "energy_above_hull_meV_per_atom": 9, "magnetic_order": "none"}, "notes_on_the_results": {"notes": ["Charges from +1 to −1 were calculated, in a supercell of 48 atoms whose images lie 9.6 Å apart. There, at one mean-value k-point, away from Γ, VASP relaxed 16 defect structures with PBEsol, and then, with r²SCAN, the best at each charge that the defect held. A relaxation stops, often at its first step in the second functional, once it is predicted to gain under 4 meV more in the first or 8 meV in the second, and that gain is counted. One that runs out of steps may have up to 50 meV left. The size correction (after Kumagai and Oba) uses a static permittivity of 5.1 to 6.4 by axis. Of two sites it is on the one that is lowest at a charge of +1, by 0.01 eV in PBEsol. Its other charges were started only there, and on another site its levels may differ.", "VASP then ran HSE06 on three of the defect's structures and on the perfect cell, with the atoms held. Those are the states that were stable in r²SCAN or might become so, and the hybrid hasn't tested any other charge. The valence-band top is the perfect cell's highest level, moved by r²SCAN's step from its k-point to the true top, and the gap of 3.2 eV is HSE06's by our DFT code.", "The study in r²SCAN has these doubts. At a charge of −1, but for the move of the conduction-band bottom to HSE06's, electrons are bound hardly more deeply than in the perfect crystal, if at all, and may lie on the host. So that charge isn't counted. Whether a charge more negative than +1 is stable isn't known, since that turns on an energy that this method can't give. The hybrid ran only on its structures, so a level beside a charge of −1 isn't settled here either.", "As the Fermi level rises through the gap, the defect's charge seems to go from +1 to −1. (+1/−1) isn't settled, and came out 2.03 eV above the valence-band top and 1.12 eV below the conduction-band bottom. It takes more than one electron at once (negative U), and there the charge 0 lies 0.30 eV higher.", "Counting from the valence-band top, the study from r²SCAN's energies, in the same gap, has (+1/−1) at 1.83 eV. Not all of that study's levels are settled.", "At a charge of +1, it has 1 S at 1.64 Å and 1 Pd at 2.16 Å, where O had 1 S at 1.49 Å and 1 Pd at 2.03 Å. At a charge of −1, it has 1 Pd at 1.92 Å, where O had 1 S at 1.49 Å and 1 Pd at 2.03 Å (of which 1 S is now 2.67 Å away), and lies 1.2 Å off the site.", "At a charge of 0, HSE06 leaves a force of 1.0 eV/Å, net of any in the perfect cell, on an atom of a localised state that misses being stable by 0.30 eV, so that state might gain up to some tenths of an eV by relaxing.", "The remaining notes are on the crystal's structure and ground state.", "The crystal lies 9 meV per atom above another structure of this formula, one from OQMD in space group P4_2/m."]}, "run_times": {"this_property": ["Our DFT code, r²SCAN single point (12 atoms, 63 k-points): 6 s on 4 vCPUs (Intel Xeon Platinum 8488C).", "Our DFT code, HSE06 single point (12 atoms, 108 k-points): 41 s on 16 vCPUs (Intel Xeon).", "Our DFT code, r²SCAN single point with band energies (12 atoms, 108 k-points, bands at 4 k-points): 6 s on 4 vCPUs (AMD EPYC 9R45).", "Our DFT code, r²SCAN DFPT Γ-point phonons, permittivity and Born charges with their ground state (12 atoms, 147 k-points, further k-points of its own for the field's response): 6.8 min on 4 vCPUs (AMD EPYC 7R43).", "pydefect, finite-size charge corrections, 16 runs: 2 to 3 s each on 4 vCPUs (AMD EPYC), summing to 35 s.", "Its runs, timed or not, include those on the perfect crystal, and the semilocal search for the defect's structures."]}}